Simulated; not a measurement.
{"subject": "Diffusion of Cl along the coincidence interface of Ru(0001) with β-Si3N4(0001)", "series": ["Solutes and the host's own atoms diffusing along the coincidence interface of Ru(0001) with β-Si3N4(0001), in which the moving element changes", "Diffusion of Cl along interfaces of Ru (hcp), in which the liner or cap changes"], "method": "Plane-wave PAW r²SCAN, at a cutoff of 510 eV, with no spin–orbit coupling, zero-point energy, tunnelling or entropy. The periodic cell has 318 sites and one defect, 13.5 Å from its images. Its size is fixed, as are the atoms at its second interface, 12.5 Å away. The perfect crystal's cell has 96 sites, and meshes that are about as dense. A learned potential proposed the defect's forms and the hops between them, some of several atoms at once, from 4.5 Å into the Ru, where heights are negative, to 1.0 Å beyond the interface. The guest wasn't tried on the sites of the Si3N4 or inside that, where it may lie lower. An optimiser of ours then relaxed on r²SCAN's forces the forms that might be lowest, and the forms and saddles of the lowest routes, aiming at 0.03 eV/Å, on 2 k-points and with a Gaussian smearing of 0.25 eV. Those runs had no spin. It passed by those of the host's hops that the potential, corrected by the case's DFT results, put about 0.3 eV or more under their route's top. For some lesser hop it found only a path that stays under the route's top, and no saddle. Hops in which atoms pass from site to site in a ring round the cell were left out. Each relaxed hop was traced from end to end, in steps that move no atom by more than about 1 Å, so a short one may have no points but its ends and its top. No frequencies were calculated. Each energy is a single point on 16 k-points, with a search for lower electronic states, extrapolated from a smearing of 0.15 eV. There the program solves a few k-points and interpolates to the rest, and the search's trials take a coarser mesh. The other methods are such single points on r²SCAN's deciding structures, on 16 k-points, scaled to their own volume of Ru: PBEsol (480 eV, lengths × 0.9954) and RPBE (480 eV, lengths × 1.0116). Lengths, charges and moments are r²SCAN's. A route is a chain of hops that carries Cl on without end, at least partly along the named direction, and its migration barrier is its highest point over that defect's lowest form. A guest and its vacancy or extra atom travel together, within about half the cell's width, so routes on which they part are left out. Each activation energy counts from the lowest state in its own cell, so where the interface binds the mover it can have a higher one than the crystal and still carry more. An activation energy adds the cost of forming that defect from the lowest state of Cl in the same cell, with the host's atoms taken from or given to the perfect crystal.", "known_errors": "In random cases without a gap, a second search, twice as hard and on another potential, changed the easiest direction's value by 0.03 eV on average (2% of the mean value), and by over 0.1 eV in 4 of 32, and the other direction's by 0.02 eV on average (1% of the mean value), and by over 0.1 eV in 3 of 32. In tests, mostly of metals' grain boundaries, a new search in a cell of about twice the area changed the easiest direction's value by 0.15 eV on average (8% of the mean value), and by over 0.1 eV in 7 of 12, and the other direction's by 0.13 eV on average (6% of the mean value), and by over 0.1 eV in 3 of 11. One ordered boundary or interface at 0 K isn't a real one, which is more disordered and has many routes.", "lab_check": "This sort missed its lab check, of activation energies along wires' interfaces. Differences between liners or caps were off by 0.39 eV, or 128% of their measured size. Real liners and caps are often amorphous, and ours are crystals.", "clean_interface": {"method": "r²SCAN", "surface_cells_of_wire_and_partner": [25, 3], "angle_between_their_shortest_lattice_vectors_deg": 30.0, "wire_strain_percent": 0, "partner_principal_strains_percent": [2.6, 2.6], "wire_thickness_A": 12.5, "partner_thickness_A": 12.0, "wire_atoms_in_a_full_layer": 25, "wire_atoms_added_at_the_interface": 0, "wires_outer_layers": [{"atoms": 25, "spacing_from_the_partners_first_layer_A": 2.01}], "pairs_across_the_interface": {"Ru-N": {"shortest_A": 2.09, "within_2.6_A": {"pairs_per_nm2": 11.4, "mean_A": 2.26}}, "Ru-Si": {"shortest_A": 2.3, "within_3.08_A": {"pairs_per_nm2": 17.1, "mean_A": 2.69}}}, "work_of_separation_J_m2": 2.63, "work_of_parting_one_layer_within_the_wire_J_m2": 5.14, "found_by": "learned potentials' searches over translations and the number of the wire's atoms, with the lowest forms relaxed in r²SCAN. The orientation and termination were chosen, and the interface was kept sharp."}, "in_the_perfect_crystal": [{"defect": "Cl on a site", "searched": {"PET-MAD": {"starts": 5, "forms": 1}, "r²SCAN": {"forms": 1}}, "forms": [{"form": "A", "Cl": {"neighbours_A": {"Ru": [2.31, 2.31, 2.31]}, "next_atom_beyond_those_A": 2.82, "Voronoi_volume_A3": 14.2, "from_the_nearest_Ru_site_A": 0.53, "Bader_charge_e": -0.48}, "over_the_lowest_form_eV": {"r²SCAN": 0.0}}], "lowest_form_over_the_lowest_state_of_Cl_here_eV": {"r²SCAN": 0.0, "PBEsol": 0.0, "RPBE": 0.0}}, {"defect": "Cl in place of Ru, with one Ru vacancy", "searched": {"PET-MAD": {"starts": 40, "forms": 15, "paths": 61}, "r²SCAN": {"forms": 2, "paths": 2, "further_tops_looked_at": 4}}, "forms": [{"form": "A", "Cl": {"neighbours_A": {"Ru": [2.37, 2.37, 2.37, 2.37]}, "next_atom_beyond_those_A": 3.05, "Voronoi_volume_A3": 17.1, "from_the_nearest_Ru_site_A": 1.31, "Bader_charge_e": -0.52}, "emptiest_Ru_site_before_it_was_emptied": {"neighbours_A": {"Ru": [2.64, 2.64, 2.64, 2.64, 2.64, 2.64, 2.7, 2.7, 2.7, 2.7, 2.7, 2.7]}, "next_atom_beyond_those_A": 3.78, "Voronoi_volume_A3": 13.5}, "nearest_atom_to_that_site_now_A": 1.33, "Cl_to_that_A": 1.33, "over_the_lowest_form_eV": {"r²SCAN": 0.0}}, {"form": "B", "Cl": {"neighbours_A": {"Ru": [2.34, 2.34, 2.34, 2.51, 2.96, 2.96, 2.96, 2.97]}, "next_atom_beyond_those_A": 3.54, "Voronoi_volume_A3": 16.9, "from_the_nearest_Ru_site_A": 1.35, "Bader_charge_e": -0.53}, "emptiest_Ru_site_before_it_was_emptied": {"neighbours_A": {"Ru": [2.64, 2.64, 2.64, 2.64, 2.64, 2.64, 2.7, 2.7, 2.7, 2.7, 2.7, 2.7]}, "next_atom_beyond_those_A": 3.78, "Voronoi_volume_A3": 13.5}, "nearest_atom_to_that_site_now_A": 1.35, "Cl_to_that_A": 1.35, "over_the_lowest_form_eV": {"r²SCAN": 0.09}}], "lowest_form_over_the_lowest_state_of_Cl_here_eV": {"r²SCAN": 1.2, "PBEsol": 1.57, "RPBE": 1.21}, "main_hops": [{"hop": 1, "between_forms": ["B", "B"], "atoms_that_move_A": [["Ru", 2.81], ["Cl", 1.24]], "Cl_at_the_top": {"neighbours_A": {"Ru": [2.3, 2.39, 2.39, 2.4, 2.4, 2.8, 2.81, 2.9, 2.9, 2.9, 2.9]}, "next_atom_beyond_those_A": 3.6, "Voronoi_volume_A3": 12.8, "Bader_charge_e": -0.57}, "top_over_its_two_ends_eV": {"r²SCAN": [2.84, 2.84]}, "top_over_the_lowest_form_eV": {"r²SCAN": 2.93}}, {"hop": 2, "between_forms": ["A", "B"], "atoms_that_move_A": [["Ru", 2.73], ["Cl", 1.34]], "Cl_at_the_top": {"neighbours_A": {"Ru": [2.33, 2.4, 2.42, 2.44, 2.46]}, "next_atom_beyond_those_A": 2.76, "Voronoi_volume_A3": 13.5, "Bader_charge_e": -0.55}, "top_over_its_two_ends_eV": {"r²SCAN": [2.97, 2.88]}, "top_over_the_lowest_form_eV": {"r²SCAN": 2.97}}], "lowest_route_in_any_direction": {"hops_in_a_repeat": 3, "repeat_A": 2.7, "highest_hop": 2, "migration_barrier_eV": {"r²SCAN": 2.97, "PBEsol": 2.86, "RPBE": 2.73}}}, {"defect": "Cl as an interstitial, or on a site beside an interstitial Ru atom", "searched": {"PET-MAD": {"starts": 57, "forms": 6, "paths": 45}, "r²SCAN": {"forms": 2, "paths": 1}}, "forms": [{"form": "A", "Cl": {"neighbours_A": {"Ru": [2.11, 2.11, 2.11, 2.18, 2.18, 2.18]}, "next_atom_beyond_those_A": 3.3, "Voronoi_volume_A3": 9.9, "from_the_nearest_Ru_site_A": 1.81, "Bader_charge_e": -0.65}, "over_the_lowest_form_eV": {"r²SCAN": 0.0}}, {"form": "B", "Cl": {"neighbours_A": {"Ru": [2.04, 2.06, 2.06, 2.06]}, "next_atom_beyond_those_A": 2.77, "Voronoi_volume_A3": 11.5, "from_the_nearest_Ru_site_A": 1.51, "Bader_charge_e": -0.51}, "over_the_lowest_form_eV": {"r²SCAN": 0.1}}], "lowest_form_over_the_lowest_state_of_Cl_here_eV": {"r²SCAN": 3.12, "PBEsol": 3.12, "RPBE": 3.0}, "main_hops": [{"hop": 1, "between_forms": ["A", "B"], "atoms_that_move_A": [["Cl", 1.67]], "Cl_at_the_top": {"neighbours_A": {"Ru": [2.03, 2.03, 2.03]}, "next_atom_beyond_those_A": 2.45, "Voronoi_volume_A3": 10.7, "Bader_charge_e": -0.61}, "top_over_its_two_ends_eV": {"r²SCAN": [0.89, 0.79]}, "top_over_the_lowest_form_eV": {"r²SCAN": 0.89}}], "lowest_route_in_any_direction": {"hops_in_a_repeat": 2, "repeat_A": 2.7, "highest_hop": 1, "migration_barrier_eV": {"r²SCAN": 0.89, "PBEsol": 0.96, "RPBE": 0.82}}}], "at_the_interface": [{"defect": "Cl on a site", "searched": {"PET-MAD": {"starts": 34, "forms": 18}, "r²SCAN": {"forms": 2}}, "forms": [{"form": "A", "Cl": {"height_A": -0.11, "neighbours_A": {"Ru": [2.31, 2.49, 2.56], "N": [2.72, 2.89, 2.96], "Si": [2.77]}, "next_atom_beyond_those_A": 3.0, "Voronoi_volume_A3": 17.8, "from_the_nearest_Ru_site_A": 1.11, "Bader_charge_e": -0.49}, "over_the_lowest_form_eV": {"r²SCAN": 0.0}}], "lowest_form_over_the_lowest_state_of_Cl_here_eV": {"r²SCAN": 0.38, "PBEsol": 0.72, "RPBE": 0.43}}, {"defect": "Cl in place of Ru, with one Ru vacancy", "searched": {"PET-MAD": {"starts": 292, "forms": 234, "paths": 261}, "r²SCAN": {"forms": 20, "paths": 11, "further_tops_looked_at": 6}}, "forms": [{"form": "A", "Cl": {"height_A": -0.81, "neighbours_A": {"Ru": [2.36, 2.4, 2.43]}, "next_atom_beyond_those_A": 2.79, "Voronoi_volume_A3": 19.8, "from_the_nearest_Ru_site_A": 1.29, "Bader_charge_e": -0.48}, "emptiest_Ru_site_before_it_was_emptied": {"height_A": -1.02, "neighbours_A": {"Ru": [2.55, 2.57, 2.61, 2.61, 2.61, 2.62, 2.68, 2.82, 2.85], "N": [3.03, 3.07], "Si": [3.04]}, "next_atom_beyond_those_A": 3.55, "Voronoi_volume_A3": 15.1}, "nearest_atom_to_that_site_now_A": 1.36, "Cl_to_that_A": 1.36, "over_the_lowest_form_eV": {"r²SCAN": 0.0}}, {"form": "B", "Cl": {"height_A": -0.85, "neighbours_A": {"Ru": [2.38, 2.42, 2.45]}, "next_atom_beyond_those_A": 2.85, "Voronoi_volume_A3": 19.8, "from_the_nearest_Ru_site_A": 1.31, "Bader_charge_e": -0.5}, "emptiest_Ru_site_before_it_was_emptied": {"height_A": -1.02, "neighbours_A": {"Ru": [2.55, 2.57, 2.61, 2.61, 2.61, 2.62, 2.68, 2.82, 2.85], "N": [3.03, 3.07], "Si": [3.04]}, "next_atom_beyond_those_A": 3.55, "Voronoi_volume_A3": 15.1}, "nearest_atom_to_that_site_now_A": 1.33, "Cl_to_that_A": 1.33, "over_the_lowest_form_eV": {"r²SCAN": 0.1}}, {"form": "C", "Cl": {"height_A": -0.36, "neighbours_A": {"Ru": [2.3, 2.3, 2.33]}, "next_atom_beyond_those_A": 2.59, "Voronoi_volume_A3": 15.0, "from_the_nearest_Ru_site_A": 1.09, "Bader_charge_e": -0.49}, "emptiest_Ru_site_before_it_was_emptied": {"height_A": -1.07, "neighbours_A": {"N": [2.23], "Si": [2.38], "Ru": [2.52, 2.59, 2.62, 2.65, 2.68, 2.7, 2.78, 2.82, 2.82]}, "next_atom_beyond_those_A": 3.02, "Voronoi_volume_A3": 13.0}, "nearest_atom_to_that_site_now_A": 1.99, "Cl_to_that_A": 3.56, "host_atoms_well_off_their_sites": 1, "over_the_lowest_form_eV": {"r²SCAN": 2.28}}, {"form": "D", "Cl": {"height_A": -0.16, "neighbours_A": {"Ru": [2.34, 2.42, 2.66], "N": [2.69, 2.96], "Si": [2.86, 2.93]}, "next_atom_beyond_those_A": 3.0, "Voronoi_volume_A3": 18.5, "from_the_nearest_Ru_site_A": 1.03, "Bader_charge_e": -0.47}, "emptiest_Ru_site_before_it_was_emptied": {"height_A": -0.98, "neighbours_A": {"N": [2.15], "Ru": [2.56, 2.62, 2.62, 2.63, 2.64, 2.69, 2.7, 2.82, 2.82]}, "next_atom_beyond_those_A": 3.19, "Voronoi_volume_A3": 14.2}, "nearest_atom_to_that_site_now_A": 2.26, "Cl_to_that_A": 3.0, "over_the_lowest_form_eV": {"r²SCAN": 2.31}}, {"form": "E", "Cl": {"height_A": -0.9, "neighbours_A": {"Ru": [2.37, 2.38, 2.5, 2.58], "N": [2.59]}, "next_atom_beyond_those_A": 2.85, "Voronoi_volume_A3": 16.1, "from_the_nearest_Ru_site_A": 0.62, "Bader_charge_e": -0.45}, "emptiest_Ru_site_before_it_was_emptied": {"height_A": -0.96, "neighbours_A": {"N": [2.49], "Ru": [2.56, 2.62, 2.62, 2.63, 2.66, 2.68, 2.71, 2.82, 2.85], "Si": [2.62]}, "next_atom_beyond_those_A": 3.4, "Voronoi_volume_A3": 14.9}, "nearest_atom_to_that_site_now_A": 2.51, "Cl_to_that_A": 3.03, "over_the_lowest_form_eV": {"r²SCAN": 2.36}}, {"form": "F", "Cl": {"height_A": -1.0, "neighbours_A": {"Ru": [2.28, 2.32], "N": [2.37]}, "next_atom_beyond_those_A": 2.63, "Voronoi_volume_A3": 18.4, "from_the_nearest_Ru_site_A": 0.85, "Bader_charge_e": -0.38}, "emptiest_Ru_site_before_it_was_emptied": {"height_A": -0.96, "neighbours_A": {"N": [2.49], "Ru": [2.56, 2.62, 2.62, 2.63, 2.66, 2.68, 2.71, 2.82, 2.85], "Si": [2.62]}, "next_atom_beyond_those_A": 3.4, "Voronoi_volume_A3": 14.9}, "nearest_atom_to_that_site_now_A": 1.75, "Cl_to_that_A": 1.75, "over_the_lowest_form_eV": {"r²SCAN": 2.65}}], "lowest_form_over_the_lowest_state_of_Cl_here_eV": {"r²SCAN": 0.42, "PBEsol": 0.92, "RPBE": 0.36}, "main_hops": [{"hop": 1, "between_forms": ["D", "F"], "atoms_that_move_A": [["Cl", 2.21]], "Cl_at_the_top": {"height_A": -0.98, "neighbours_A": {"Ru": [2.26, 2.3, 2.59], "N": [2.45]}, "next_atom_beyond_those_A": 2.95, "Voronoi_volume_A3": 19.0, "Bader_charge_e": -0.41}, "top_over_its_two_ends_eV": {"r²SCAN": [0.36, 0.02]}, "top_over_the_lowest_form_eV": {"r²SCAN": 2.67}}, {"hop": 2, "between_forms": ["C", "E"], "atoms_that_move_A": [["Ru", 1.99]], "Ru_at_the_top": {"height_A": -1.09, "neighbours_A": {"Si": [2.34], "N": [2.38, 2.83], "Ru": [2.48, 2.54, 2.69, 2.78, 2.85], "Cl": [2.88]}, "next_atom_beyond_those_A": 3.06, "Voronoi_volume_A3": 15.8, "Bader_charge_e": 0.04}, "top_over_its_two_ends_eV": {"r²SCAN": [1.07, 0.99]}, "top_over_the_lowest_form_eV": {"r²SCAN": 3.35}}], "lowest_route_along_[2-1-10]": {"hops_in_a_repeat": 23, "repeat_A": {"[2-1-10]": 13.52, "[01-10]": 0.0}, "highest_hop": 2, "migration_barrier_eV": {"r²SCAN": 3.35, "PBEsol": 3.21, "RPBE": 3.13}}, "lowest_route_along_[01-10]": {"hops_in_a_repeat": 23, "repeat_A": {"[2-1-10]": 6.76, "[01-10]": 11.71}, "highest_hop": 2, "migration_barrier_eV": {"r²SCAN": 3.35, "PBEsol": 3.21, "RPBE": 3.13}}}, {"defect": "Cl as an interstitial, or on a site beside an interstitial Ru atom", "searched": {"PET-MAD": {"starts": 262, "forms": 108, "paths": 431}, "r²SCAN": {"forms": 14, "paths": 11, "further_tops_looked_at": 26}}, "forms": [{"form": "A", "Cl": {"height_A": 0.79, "neighbours_A": {"Ru": [2.36, 2.36, 2.48]}, "next_atom_beyond_those_A": 2.74, "Voronoi_volume_A3": 16.8, "from_the_nearest_Ru_site_A": 2.17, "Bader_charge_e": -0.45}, "host_atoms_well_off_their_sites": 2, "over_the_lowest_form_eV": {"r²SCAN": 0.0}}, {"form": "B", "Cl": {"height_A": 0.99, "neighbours_A": {"Ru": [2.32, 2.45], "N": [2.66, 2.74, 2.78, 2.89, 2.91, 2.95], "Si": [2.74, 2.74, 2.91]}, "next_atom_beyond_those_A": 3.07, "Voronoi_volume_A3": 16.0, "from_the_nearest_Ru_site_A": 2.18, "Bader_charge_e": -0.51}, "over_the_lowest_form_eV": {"r²SCAN": 0.39}}, {"form": "C", "Cl": {"height_A": 0.28, "neighbours_A": {"Ru": [2.16, 2.19, 2.28], "Si": [2.49, 2.57], "N": [2.53, 2.57, 2.59, 2.65]}, "next_atom_beyond_those_A": 2.99, "Voronoi_volume_A3": 12.0, "from_the_nearest_Ru_site_A": 1.83, "Bader_charge_e": -0.5}, "over_the_lowest_form_eV": {"r²SCAN": 2.63}}], "lowest_form_over_the_lowest_state_of_Cl_here_eV": {"r²SCAN": 0.0, "PBEsol": 0.0, "RPBE": 0.0}, "main_hops": [{"hop": 1, "between_forms": ["B", "C"], "atoms_that_move_A": [["Cl", 3.52]], "Cl_at_the_top": {"height_A": 0.61, "neighbours_A": {"Ru": [2.12], "Si": [2.13, 2.2], "N": [2.34]}, "next_atom_beyond_those_A": 2.58, "Voronoi_volume_A3": 15.0, "Bader_charge_e": -0.85}, "top_over_its_two_ends_eV": {"r²SCAN": [3.69, 1.45]}, "top_over_the_lowest_form_eV": {"r²SCAN": 4.08}}], "lowest_route_along_[2-1-10]": {"hops_in_a_repeat": 7, "repeat_A": {"[2-1-10]": 6.76, "[01-10]": 11.71}, "highest_hop": 1, "migration_barrier_eV": {"r²SCAN": 4.08, "PBEsol": 4.18, "RPBE": 3.75}}, "lowest_route_along_[01-10]": {"hops_in_a_repeat": 7, "repeat_A": {"[2-1-10]": 6.76, "[01-10]": 11.71}, "highest_hop": 1, "migration_barrier_eV": {"r²SCAN": 4.08, "PBEsol": 4.18, "RPBE": 3.75}}}], "result": {"in the perfect crystal": {"carried_in_r²SCAN_by": "Cl as an interstitial, or on a site beside an interstitial Ru atom", "activation_energy_eV": {"r²SCAN": 4.01, "PBEsol": 4.07, "RPBE": 3.82}}, "along [2-1-10]": {"carried_in_r²SCAN_by": "Cl in place of Ru, with one Ru vacancy", "activation_energy_eV": {"r²SCAN": 3.78, "PBEsol": 4.13, "RPBE": 3.5}}, "along [01-10]": {"carried_in_r²SCAN_by": "Cl in place of Ru, with one Ru vacancy", "activation_energy_eV": {"r²SCAN": 3.78, "PBEsol": 4.13, "RPBE": 3.5}}, "segregation_energy_eV_negative_if_bound": {"r²SCAN": -3.34, "PBEsol": -3.39, "RPBE": -3.11}, "easiest_top_over_the_lowest_state_in_the_perfect_crystal_eV": {"r²SCAN": 0.44, "PBEsol": 0.74, "RPBE": 0.39}, "easiest_direction_less_the_perfect_crystal_eV": {"r²SCAN": -0.23, "PBEsol": 0.05, "RPBE": -0.32}, "agreement": "In r²SCAN and RPBE the activation energy is lower along the interface. In PBEsol the difference is within 0.05 eV of zero. They span 0.37 eV, or 116% of the largest.", "with_the_segregation_energy_counted": {"about": "That difference plus the segregation energy is the change in the activation energy of the flux of Cl, while it's dilute and in equilibrium with the perfect crystal. A strongly bound one soon fills its sites, and then gains less.", "easiest_direction_less_the_perfect_crystal_eV": {"r²SCAN": -3.57, "PBEsol": -3.33, "RPBE": -3.43}, "agreement": "The methods agree on the sign. In r²SCAN, PBEsol and RPBE that flux has a lower activation energy along the interface. They span 0.24 eV, or 7% of the largest."}, "log10_rates": {"about": "The common logarithm of (kT/h) exp(−E/kT), per second, with that activation energy as E. The prefactor is assumed, and entropies and correlation are left out, so it may be off by a few powers of ten.", "at_100_C": {"easiest direction": {"r²SCAN": -38.2, "PBEsol": -42.9, "RPBE": -34.4, "spread": 8.5}, "perfect crystal": {"r²SCAN": -41.3, "PBEsol": -42.1, "RPBE": -38.7, "spread": 3.4}}, "at_400_C": {"easiest direction": {"r²SCAN": -15.2, "PBEsol": -17.8, "RPBE": -13.1, "spread": 4.7}, "perfect crystal": {"r²SCAN": -16.9, "PBEsol": -17.3, "RPBE": -15.5, "spread": 1.8}}}}, "structures": {"of": "Cl in place of Ru, with one Ru vacancy, at the interface, relaxed in r²SCAN", "cell_A": [[13.5215, 0.0, 0.0], [-6.7608, 11.71, 0.0], [0.0, 0.0, 24.551]], "interface_at_z_A": 12.28, "symbols": "Si Si Si N N N N Si Si Si N N N N Si Si Si N N N N Si Si Si N N N N Si Si Si N N N N Si Si Si N N N N Ru Ru Ru Ru Ru Ru Ru Ru Ru Ru Ru Ru Ru Ru Ru Ru Ru Ru Ru Ru Ru Ru Ru Ru Ru Si Si Si N N N N Si Si Si N N N N Si Si Si N N N N Si Si Si N N N N Si Si Si N N N N Si Si Si N N N N Si Si Si N N N N Si Si Si N N N N Si Si Si N N N N Si Si Si N N N N Si Si Si N N N N Si Si Si N N N N Si Si Si N N N N Si Si Si N N N N Si Si Si N N N N Si Si Si N N N N Si Si Si N N N N Si Si Si N N N N Ru Ru Ru Ru Ru Ru Ru Ru Ru Ru Ru Ru Ru Ru Ru Ru Ru Ru Ru Ru Ru Ru Ru Ru Ru Ru Ru Ru Ru Ru Ru Ru Ru Ru Ru Ru Ru Ru Ru Ru Ru Ru Ru Ru Ru Ru Ru Ru Ru Ru Ru Ru Ru Ru Ru Ru Ru Ru Ru Ru Ru Ru Ru Ru Ru Ru Ru Ru Ru Ru Ru Ru Ru Ru Ru Ru Ru Ru Ru Ru Ru Ru Ru Ru Ru Ru Ru Ru Ru Ru Ru Ru Ru Ru Ru Ru Ru Ru Ru Ru Ru Ru Ru Ru Ru Ru Ru Ru Ru Ru Ru Ru Ru Ru Ru Ru Ru Ru Ru Ru Ru Ru Ru Cl", "lowest_form_A": [[5.56, 6.4, 21.94], [5.19, 9.4, 21.88], [2.72, 7.6, 21.95], [4.49, 7.79, 22.01], [11.28, 1.07, 21.82], [6.95, 1.43, 21.82], [2.04, 9.21, 21.82], [-1.22, 10.32, 21.88], [5.22, 1.65, 21.95], [-4.0, 11.5, 21.94], [4.5, 0.03, 22.01], [4.53, 5.0, 21.82], [0.17, 5.33, 21.82], [2.06, 1.39, 21.82], [-1.19, 2.46, 21.95], [-1.56, 5.52, 21.94], [9.54, 3.7, 21.88], [-2.23, 3.9, 22.01], [-2.26, 8.89, 21.8], [6.95, 9.22, 21.8], [8.83, 5.32, 21.8], [7.97, 1.47, 23.22], [1.5, 10.07, 23.22], [10.8, 0.17, 23.22], [9.01, 0.0, 23.22], [2.04, 6.82, 23.37], [6.61, 6.43, 23.38], [4.72, 10.33, 23.2], [1.08, 5.34, 23.28], [1.6, 2.17, 23.28], [4.08, 4.2, 23.28], [2.25, 3.9, 23.21], [-4.5, 10.58, 23.38], [-0.18, 10.26, 23.2], [4.88, 2.63, 23.37], [7.9, 9.18, 23.23], [8.38, 6.16, 23.23], [-2.76, 8.08, 23.23], [-4.51, 7.81, 23.18], [8.97, 2.83, 23.2], [-0.17, 2.26, 23.37], [-2.11, 6.41, 23.38], [4.95, 10.17, 0.68], [10.39, 0.82, 0.84], [9.0, 3.11, 0.68], [7.59, 5.4, 0.71], [6.31, 7.77, 0.62], [-5.88, 10.24, 0.71], [-0.46, 0.89, 0.66], [-1.81, 3.14, 0.74], [-3.13, 5.49, 0.62], [-4.51, 7.81, 0.79], [-3.19, 10.16, 0.62], [2.24, 0.79, 0.64], [0.85, 3.18, 0.82], [-0.44, 5.47, 0.64], [-1.72, 7.78, 0.71], [-0.43, 10.15, 0.68], [4.94, 0.76, 0.74], [3.58, 3.05, 0.82], [2.33, 5.48, 0.82], [1.0, 7.76, 0.66], [2.27, 10.11, 0.84], [7.61, 0.78, 0.84], [6.22, 3.07, 0.66], [4.96, 5.45, 0.64], [3.63, 7.81, 0.74], [5.65, 6.39, 13.29], [5.34, 9.52, 13.31], [2.88, 7.57, 13.33], [4.65, 7.88, 13.36], [11.46, 1.21, 13.36], [6.85, 1.41, 13.28], [2.16, 9.12, 13.31], [-1.12, 10.18, 13.31], [5.14, 1.57, 13.32], [-4.03, 11.46, 13.28], [-2.23, 11.59, 13.35], [4.53, 5.04, 13.22], [0.18, 5.32, 13.22], [2.11, 1.4, 13.23], [-1.15, 2.64, 13.36], [-1.55, 5.61, 13.28], [9.41, 3.77, 13.31], [11.18, 4.0, 13.36], [-2.14, 8.79, 13.22], [7.04, 9.37, 13.23], [8.69, 5.33, 13.23], [7.95, 1.4, 14.6], [1.63, 10.08, 14.62], [10.81, 0.26, 14.62], [9.05, 0.02, 14.55], [2.29, 6.71, 14.72], [6.58, 6.4, 14.75], [4.76, 10.36, 14.69], [1.23, 5.31, 14.62], [1.6, 2.31, 14.63], [4.01, 4.13, 14.62], [2.28, 3.92, 14.52], [-4.49, 10.66, 14.75], [-0.13, 10.25, 14.71], [4.7, 2.5, 14.72], [8.02, 9.26, 14.65], [8.3, 6.23, 14.65], [-2.73, 7.99, 14.64], [-4.48, 7.82, 14.59], [8.97, 2.84, 14.69], [-0.13, 2.57, 14.76], [-2.02, 6.41, 14.74], [5.55, 6.39, 16.15], [5.24, 9.44, 16.11], [2.76, 7.62, 16.14], [4.52, 7.82, 16.11], [11.3, 1.06, 16.12], [7.0, 1.44, 16.09], [2.06, 9.24, 16.11], [-1.18, 10.29, 16.12], [5.25, 1.63, 16.14], [-3.98, 11.54, 16.15], [4.54, 0.01, 16.11], [4.53, 4.95, 16.1], [0.25, 5.36, 16.1], [2.05, 1.44, 16.1], [-1.18, 2.49, 16.15], [-1.52, 5.52, 16.14], [9.52, 3.72, 16.11], [11.28, 3.9, 16.11], [-2.22, 8.86, 16.09], [7.0, 9.26, 16.09], [8.8, 5.34, 16.09], [7.98, 1.43, 17.53], [1.56, 10.1, 17.54], [10.79, 0.2, 17.54], [9.03, 0.01, 17.53], [2.25, 6.78, 17.58], [6.55, 6.37, 17.58], [4.76, 10.3, 17.55], [1.23, 5.34, 17.54], [1.55, 2.3, 17.54], [4.03, 4.1, 17.54], [2.27, 3.91, 17.52], [-4.5, 10.69, 17.58], [-0.2, 10.27, 17.56], [4.76, 2.49, 17.58], [7.99, 9.24, 17.53], [8.31, 6.2, 17.53], [-2.74, 8.0, 17.53], [-4.49, 7.82, 17.52], [9.01, 2.87, 17.55], [-0.2, 2.47, 17.59], [-2.0, 6.39, 17.58], [5.56, 6.38, 19.02], [5.23, 9.43, 18.99], [2.76, 7.62, 19.03], [4.51, 7.81, 19.03], [11.3, 1.04, 18.98], [6.99, 1.46, 18.97], [2.02, 9.23, 18.98], [-1.2, 10.29, 18.99], [5.23, 1.62, 19.02], [-4.0, 11.53, 19.02], [4.51, 0.01, 19.03], [4.53, 4.94, 18.98], [0.23, 5.36, 18.98], [2.03, 1.43, 18.99], [-1.2, 2.48, 19.03], [-1.53, 5.52, 19.02], [9.52, 3.72, 18.99], [-2.24, 3.91, 19.03], [-2.23, 8.85, 18.97], [6.99, 9.26, 18.97], [8.78, 5.33, 18.97], [7.98, 1.44, 20.4], [1.53, 10.1, 20.41], [10.78, 0.18, 20.41], [9.02, 0.0, 20.44], [2.24, 6.77, 20.47], [6.54, 6.38, 20.47], [4.74, 10.28, 20.42], [1.21, 5.34, 20.42], [1.54, 2.29, 20.42], [4.02, 4.1, 20.42], [2.26, 3.91, 20.44], [-4.51, 10.67, 20.47], [-0.23, 10.28, 20.42], [4.74, 2.49, 20.47], [7.98, 9.24, 20.4], [8.3, 6.2, 20.4], [-2.75, 8.0, 20.4], [-4.5, 7.81, 20.42], [9.02, 2.87, 20.42], [-0.21, 2.47, 20.48], [-2.03, 6.38, 20.46], [3.63, 10.94, 2.87], [8.99, 1.58, 2.87], [7.65, 3.89, 2.76], [6.31, 6.27, 2.85], [4.98, 8.6, 2.73], [6.3, 10.95, 2.76], [11.74, 1.58, 2.79], [10.34, 3.92, 2.74], [9.01, 6.2, 2.76], [7.62, 8.61, 2.76], [-4.49, 10.92, 2.84], [0.91, 1.54, 2.78], [-0.5, 3.94, 2.81], [-1.83, 6.23, 2.84], [-3.12, 8.61, 2.76], [-1.81, 10.9, 2.73], [3.59, 1.51, 2.81], [2.25, 3.9, 2.82], [0.88, 6.24, 2.78], [-0.44, 8.59, 2.76], [0.89, 10.9, 2.86], [6.29, 1.57, 2.79], [4.96, 3.92, 2.78], [3.65, 6.27, 2.81], [2.26, 8.57, 2.79], [4.96, 10.13, 4.93], [10.36, 0.79, 4.94], [9.01, 3.14, 4.92], [7.66, 5.45, 4.9], [6.3, 7.82, 4.92], [7.64, 10.15, 4.91], [-0.46, 0.78, 4.94], [11.7, 3.12, 4.95], [10.35, 5.45, 4.92], [-4.52, 7.8, 4.9], [-3.15, 10.14, 4.92], [2.24, 0.78, 4.91], [0.88, 3.11, 4.93], [-0.46, 5.46, 4.91], [-1.81, 7.81, 4.9], [-0.48, 10.14, 4.92], [4.95, 0.77, 4.93], [3.61, 3.11, 4.93], [2.25, 5.48, 4.93], [0.9, 7.8, 4.92], [2.26, 10.13, 4.94], [7.64, 0.78, 4.94], [6.3, 3.12, 4.94], [4.96, 5.46, 4.91], [3.6, 7.82, 4.95], [3.6, 10.92, 7.1], [9.0, 1.56, 7.1], [7.66, 3.89, 7.07], [6.31, 6.24, 7.08], [4.93, 8.59, 7.08], [6.29, 10.92, 7.08], [11.72, 1.55, 7.1], [10.36, 3.88, 7.08], [9.01, 6.26, 7.05], [7.66, 8.57, 7.05], [-4.53, 10.92, 7.08], [0.88, 1.56, 7.1], [-0.45, 3.88, 7.1], [-1.81, 6.25, 7.08], [-3.18, 8.58, 7.04], [-1.82, 10.94, 7.07], [3.59, 1.58, 7.09], [2.24, 3.9, 7.05], [0.9, 6.24, 7.09], [-0.47, 8.59, 7.06], [0.88, 10.92, 7.06], [6.29, 1.58, 7.09], [4.94, 3.9, 7.1], [3.58, 6.24, 7.1], [2.22, 8.58, 7.1], [4.92, 10.15, 9.22], [10.33, 0.76, 9.19], [8.99, 3.09, 9.22], [7.71, 5.45, 9.16], [6.31, 7.81, 9.14], [7.61, 10.09, 9.16], [-0.46, 0.73, 9.27], [-1.77, 3.08, 9.23], [10.34, 5.47, 9.14], [-4.52, 7.8, 9.23], [-3.17, 10.13, 9.15], [2.23, 0.8, 9.16], [0.89, 3.08, 9.27], [-0.44, 5.45, 9.16], [-1.84, 7.85, 9.14], [-0.47, 10.14, 9.18], [4.93, 0.84, 9.2], [3.62, 3.14, 9.27], [2.21, 5.48, 9.27], [0.84, 7.8, 9.24], [2.23, 10.13, 9.18], [7.64, 0.79, 9.15], [6.33, 3.16, 9.25], [4.93, 5.45, 9.16], [3.53, 7.79, 9.24], [7.67, 4.0, 11.33], [6.36, 6.26, 11.11], [4.91, 8.46, 11.22], [6.41, 10.85, 11.35], [11.74, 1.43, 11.34], [10.49, 3.94, 11.22], [9.04, 6.18, 11.3], [7.59, 8.59, 11.3], [-4.54, 10.88, 11.12], [0.96, 1.49, 11.37], [-0.36, 3.87, 11.38], [-1.86, 6.26, 11.11], [-3.12, 8.63, 11.31], [-1.87, 11.03, 11.2], [3.61, 1.67, 11.38], [2.25, 3.9, 11.26], [0.83, 6.24, 11.35], [-0.56, 8.59, 11.3], [0.79, 10.92, 11.25], [6.45, 1.64, 11.25], [4.96, 4.0, 11.36], [3.54, 6.17, 11.38], [2.11, 8.66, 11.29], [2.86, 12.01, 11.47]], "top_of_the_easiest_route_A": [[5.56, 6.4, 21.94], [5.19, 9.4, 21.88], [2.72, 7.6, 21.95], [4.49, 7.79, 22.01], [11.28, 1.07, 21.82], [6.95, 1.43, 21.82], [2.04, 9.21, 21.82], [-1.22, 10.32, 21.88], [5.22, 1.65, 21.95], [-4.0, 11.5, 21.94], [4.5, 0.03, 22.01], [4.53, 5.0, 21.82], [0.17, 5.33, 21.82], [2.06, 1.39, 21.82], [-1.19, 2.46, 21.95], [-1.56, 5.52, 21.94], [9.54, 3.7, 21.88], [-2.23, 3.9, 22.01], [-2.26, 8.89, 21.8], [6.95, 9.22, 21.8], [8.83, 5.32, 21.8], [7.97, 1.47, 23.22], [1.5, 10.07, 23.22], [10.8, 0.17, 23.22], [9.01, 0.0, 23.22], [2.04, 6.82, 23.37], [6.61, 6.43, 23.38], [4.72, 10.33, 23.2], [1.08, 5.34, 23.28], [1.6, 2.17, 23.28], [4.08, 4.2, 23.28], [2.25, 3.9, 23.21], [-4.5, 10.58, 23.38], [-0.18, 10.26, 23.2], [4.88, 2.63, 23.37], [7.9, 9.18, 23.23], [8.38, 6.16, 23.23], [-2.76, 8.08, 23.23], [-4.51, 7.81, 23.18], [8.97, 2.83, 23.2], [-0.17, 2.26, 23.37], [-2.11, 6.41, 23.38], [4.95, 10.17, 0.68], [10.39, 0.82, 0.84], [9.0, 3.11, 0.68], [7.59, 5.4, 0.71], [6.31, 7.77, 0.62], [-5.88, 10.24, 0.71], [-0.46, 0.89, 0.66], [-1.81, 3.14, 0.74], [-3.13, 5.49, 0.62], [-4.51, 7.81, 0.79], [-3.19, 10.16, 0.62], [2.24, 0.79, 0.64], [0.85, 3.18, 0.82], [-0.44, 5.47, 0.64], [-1.72, 7.78, 0.71], [-0.43, 10.15, 0.68], [4.94, 0.76, 0.74], [3.58, 3.05, 0.82], [2.33, 5.48, 0.82], [1.0, 7.76, 0.66], [2.27, 10.11, 0.84], [7.61, 0.78, 0.84], [6.22, 3.07, 0.66], [4.96, 5.45, 0.64], [3.63, 7.81, 0.74], [5.72, 6.29, 13.26], [5.42, 9.42, 13.36], [2.94, 7.49, 13.35], [4.7, 7.79, 13.35], [11.49, 1.07, 13.32], [7.0, 1.25, 13.22], [2.2, 9.02, 13.34], [-1.02, 10.14, 13.28], [5.24, 1.48, 13.3], [-3.97, 11.39, 13.3], [-2.16, 11.52, 13.34], [4.6, 4.94, 13.21], [0.34, 5.41, 13.25], [2.2, 1.34, 13.25], [-0.86, 2.34, 13.32], [-1.39, 5.5, 13.3], [9.81, 3.46, 13.38], [11.6, 3.79, 13.34], [-2.06, 8.75, 13.2], [7.09, 9.19, 13.33], [9.1, 4.98, 13.34], [8.06, 1.29, 14.61], [1.69, 9.98, 14.64], [10.88, 0.16, 14.63], [9.13, -0.11, 14.54], [2.41, 6.64, 14.76], [6.71, 6.24, 14.68], [4.84, 10.27, 14.73], [1.34, 5.27, 14.65], [1.73, 2.23, 14.68], [4.11, 4.04, 14.61], [2.37, 3.85, 14.55], [-4.41, 10.56, 14.76], [-0.06, 10.17, 14.71], [4.81, 2.42, 14.69], [8.12, 9.11, 14.68], [8.49, 6.01, 14.58], [-2.63, 7.89, 14.62], [-4.37, 7.68, 14.56], [9.18, 2.64, 14.76], [0.0, 2.39, 14.8], [-1.91, 6.32, 14.73], [5.68, 6.3, 16.1], [5.33, 9.36, 16.14], [2.87, 7.56, 16.17], [4.63, 7.74, 16.11], [11.38, 0.98, 16.11], [7.08, 1.37, 16.08], [2.13, 9.16, 16.14], [-1.12, 10.21, 16.11], [5.32, 1.56, 16.13], [-3.9, 11.45, 16.16], [4.61, -0.07, 16.11], [4.63, 4.87, 16.08], [0.33, 5.28, 16.11], [2.17, 1.37, 16.14], [-1.1, 2.4, 16.15], [-1.43, 5.45, 16.14], [9.61, 3.62, 16.14], [11.37, 3.83, 16.11], [-2.15, 8.78, 16.07], [7.09, 9.16, 16.12], [8.88, 5.23, 16.12], [8.04, 1.37, 17.54], [1.61, 10.04, 17.54], [10.85, 0.14, 17.54], [9.09, -0.05, 17.53], [2.32, 6.72, 17.6], [6.62, 6.3, 17.57], [4.82, 10.24, 17.55], [1.29, 5.28, 17.56], [1.62, 2.24, 17.56], [4.1, 4.05, 17.52], [2.34, 3.86, 17.53], [-4.44, 10.62, 17.6], [-0.15, 10.21, 17.56], [4.82, 2.44, 17.56], [8.05, 9.18, 17.56], [8.38, 6.13, 17.52], [-2.68, 7.94, 17.52], [-4.43, 7.75, 17.52], [9.07, 2.81, 17.58], [-0.14, 2.41, 17.6], [-1.94, 6.33, 17.56], [5.6, 6.35, 19.0], [5.27, 9.39, 19.0], [2.8, 7.58, 19.04], [4.56, 7.77, 19.03], [11.34, 1.0, 18.98], [7.03, 1.41, 18.97], [2.06, 9.19, 19.0], [-1.17, 10.25, 18.98], [5.27, 1.59, 19.02], [-3.96, 11.49, 19.04], [4.55, -0.03, 19.03], [4.58, 4.91, 18.97], [0.27, 5.32, 18.98], [2.07, 1.39, 19.01], [-1.16, 2.44, 19.03], [-1.49, 5.49, 19.02], [9.56, 3.68, 19.0], [-2.2, 3.87, 19.03], [-2.19, 8.81, 18.95], [7.03, 9.22, 18.98], [8.83, 5.29, 18.98], [8.0, 1.42, 20.41], [1.55, 10.08, 20.4], [10.8, 0.17, 20.4], [9.04, -0.01, 20.44], [2.26, 6.75, 20.48], [6.56, 6.36, 20.47], [4.76, 10.26, 20.41], [1.23, 5.32, 20.43], [1.56, 2.28, 20.42], [4.04, 4.08, 20.41], [2.28, 3.89, 20.44], [-4.49, 10.65, 20.48], [-0.21, 10.27, 20.42], [4.76, 2.47, 20.45], [8.0, 9.22, 20.41], [8.32, 6.18, 20.39], [-2.73, 7.98, 20.39], [-4.48, 7.79, 20.42], [9.04, 2.85, 20.43], [-0.19, 2.45, 20.48], [-2.0, 6.37, 20.45], [3.61, 10.95, 2.86], [8.98, 1.6, 2.86], [7.63, 3.9, 2.76], [6.29, 6.29, 2.84], [4.97, 8.62, 2.74], [6.29, 10.96, 2.76], [11.72, 1.59, 2.79], [10.32, 3.93, 2.74], [8.99, 6.22, 2.76], [7.61, 8.63, 2.76], [-4.51, 10.93, 2.85], [0.89, 1.56, 2.79], [-0.51, 3.96, 2.8], [-1.85, 6.25, 2.84], [-3.14, 8.62, 2.76], [-1.82, 10.91, 2.74], [3.58, 1.52, 2.81], [2.24, 3.92, 2.82], [0.86, 6.26, 2.78], [-0.45, 8.6, 2.77], [0.87, 10.91, 2.86], [6.27, 1.58, 2.79], [4.95, 3.94, 2.78], [3.64, 6.28, 2.81], [2.24, 8.58, 2.79], [4.93, 10.16, 4.92], [10.33, 0.82, 4.93], [8.97, 3.17, 4.93], [7.62, 5.49, 4.9], [6.27, 7.85, 4.92], [7.61, 10.18, 4.92], [-0.5, 0.82, 4.92], [11.67, 3.15, 4.93], [10.31, 5.48, 4.92], [-4.55, 7.85, 4.92], [-3.18, 10.17, 4.92], [2.2, 0.81, 4.91], [0.84, 3.15, 4.92], [-0.49, 5.49, 4.91], [-1.84, 7.85, 4.91], [-0.51, 10.17, 4.93], [4.92, 0.8, 4.93], [3.57, 3.14, 4.93], [2.21, 5.51, 4.93], [0.86, 7.84, 4.93], [2.22, 10.17, 4.94], [7.6, 0.8, 4.93], [6.26, 3.14, 4.92], [4.92, 5.49, 4.92], [3.57, 7.84, 4.93], [3.52, 10.97, 7.08], [8.95, 1.6, 7.06], [7.59, 3.95, 7.04], [6.25, 6.3, 7.07], [4.87, 8.64, 7.08], [6.23, 10.98, 7.06], [11.66, 1.61, 7.1], [10.31, 3.93, 7.06], [8.94, 6.31, 7.02], [7.61, 8.64, 7.07], [-4.58, 10.98, 7.08], [0.82, 1.62, 7.1], [-0.51, 3.94, 7.11], [-1.84, 6.31, 7.04], [-3.24, 8.64, 7.07], [-1.86, 10.98, 7.07], [3.54, 1.63, 7.09], [2.18, 3.96, 7.05], [0.84, 6.29, 7.1], [-0.52, 8.64, 7.09], [0.83, 10.97, 7.09], [6.24, 1.62, 7.08], [4.87, 3.94, 7.08], [3.52, 6.29, 7.09], [2.17, 8.63, 7.09], [4.85, 10.21, 9.2], [10.26, 0.83, 9.21], [8.88, 3.17, 9.17], [7.7, 5.43, 9.12], [6.23, 7.9, 9.13], [7.52, 10.22, 9.16], [-0.53, 0.85, 9.23], [-1.92, 3.18, 9.24], [10.27, 5.54, 9.04], [-4.6, 7.85, 9.27], [-3.24, 10.22, 9.16], [2.17, 0.88, 9.15], [0.8, 3.16, 9.27], [-0.52, 5.51, 9.19], [-1.91, 7.9, 9.18], [-0.52, 10.21, 9.24], [4.86, 0.91, 9.2], [3.51, 3.19, 9.26], [2.15, 5.54, 9.27], [0.79, 7.86, 9.25], [2.13, 10.21, 9.24], [7.58, 0.85, 9.18], [6.24, 3.25, 9.19], [4.86, 5.49, 9.15], [3.47, 7.84, 9.22], [3.44, 11.02, 11.25], [8.93, 1.63, 11.27], [9.83, 4.26, 11.19], [6.34, 6.29, 11.05], [4.84, 8.56, 11.24], [6.21, 11.02, 11.26], [11.58, 1.5, 11.26], [7.44, 8.81, 11.32], [-4.61, 10.98, 11.13], [0.83, 1.6, 11.5], [-0.65, 3.94, 11.3], [-1.91, 6.28, 11.14], [-3.15, 8.81, 11.35], [-1.95, 11.13, 11.2], [3.44, 1.7, 11.39], [2.14, 3.98, 11.28], [0.74, 6.26, 11.36], [-0.62, 8.58, 11.36], [0.81, 11.11, 11.36], [6.3, 1.8, 11.24], [4.85, 4.01, 11.32], [3.49, 6.26, 11.33], [2.06, 8.72, 11.31], [8.81, 6.93, 11.55]]}, "run_times": ["search for forms and paths on the learned potential PET-MAD, 33 runs (95 to 319 atoms): 2 to 4,785 s each on 8 vCPUs (AMD EPYC, AMD EPYC 9755, Intel Xeon).", "search for forms and paths on the learned potential PET-MAD, 3 runs (317 to 319 atoms): 4 to 37,647 s each on 16 vCPUs (AMD EPYC, AMD EPYC 9755, Intel Xeon).", "force constants on the learned potential PET-MAD, from which DFT's optimiser starts, 20 runs (317 to 319 atoms): 137 to 1,074 s each on 8 vCPUs (AMD EPYC, Intel Xeon).", "r²SCAN relaxations of forms, paths and saddles in the DFT code, 32 runs (317 to 319 atoms): 15 to 335 s each on one H100.", "r²SCAN single point, with a search for lower electronic states, in the DFT code, 13 runs (317 to 319 atoms): 102 to 134 s each on one H100.", "PBEsol stresses of the perfect crystal, for its lattice, in the DFT code (2 atoms): 13 s on 16 vCPUs (AMD EPYC).", "PBEsol single point, with a search for lower electronic states, in the DFT code, 5 runs (317 to 319 atoms): 54 to 58 s each on one H100.", "RPBE stresses of the perfect crystal, for its lattice, in the DFT code (2 atoms): 13 s on 16 vCPUs (AMD EPYC).", "RPBE single point, with a search for lower electronic states, in the DFT code, 5 runs (317 to 319 atoms): 58 to 65 s each on one H100.", "r²SCAN single point, with a search for lower electronic states, in the DFT code (318 atoms): 100 s on one H200.", "PBEsol single point, with a search for lower electronic states, in the DFT code (318 atoms): 60 s on one H200.", "RPBE single point, with a search for lower electronic states, in the DFT code (318 atoms): 60 s on one H200.", "r²SCAN relaxations of forms, paths and saddles in the DFT code, 9 runs (95 to 97 atoms): 231 to 1,236 s each on 8 vCPUs (AMD EPYC 9755).", "r²SCAN single point, with a search for lower electronic states, in the DFT code, 9 runs (95 to 97 atoms): 584 to 1,478 s each on 8 vCPUs (AMD EPYC, AMD EPYC 9755).", "PBEsol single point, with a search for lower electronic states, in the DFT code, 7 runs (95 to 97 atoms): 355 to 821 s each on 8 vCPUs (AMD EPYC, AMD EPYC 9755).", "RPBE single point, with a search for lower electronic states, in the DFT code, 7 runs (95 to 97 atoms): 338 to 904 s each on 8 vCPUs (AMD EPYC, AMD EPYC 9755)."]}